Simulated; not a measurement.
{"property": "how strain changes a hop's barrier", "host": "silicon", "formula": "Si", "defect": "an interstitial Hf", "symbol": "Hf_i", "method": "Plane-wave PAW DFT, in a supercell of 256 sites with one k-point away from Γ, Gaussian smearing of 0.01 eV and no symmetry, at 0 K and without vibrations, dispersion or spin–orbit coupling. The starts are the lowest form and the highest saddle of the lowest path for long-range travel that a search with elastic bands had found in r²SCAN, without strain and with an older build. r²SCAN relaxed the atoms to 0.005 eV/Å without strain, and to 0.01 at each strain of the series. The saddle, to twice those forces, came from a minimum-mode search that tested its curvature and order once but not its ends, and was mostly followed by relaxations across that mode and our own Newton steps along it. HSE06 and PBEsol each moved the atoms again, without strain. Each method has its own lattice and elastic constants, and its cutoff's middle is 450 eV in r²SCAN, 390 eV in HSE06 and 390 eV in PBEsol. Each relaxed cell was searched for lower electronic states, with an open shell's net spin held. A strained one starts from the unstrained structure and magnetic order, so another form may come lower under strain. Dipoles come from the stress less the perfect supercell's, averaged over the defect's own symmetry.", "known_error": "This kind missed its check against measurements. The main methods missed five measured migration volumes, all small, by 93% of their mean size on average. Only one was in a host with a gap, germanium, where r²SCAN has the right sign but over twice the size. No saddle's anisotropy was checked. A migration volume can depend on the supercell's size, mostly in oxides and Ge. In r²SCAN a larger supercell changed 13 of 77 migration volumes by over 10% and 0.5 Å³, with a median of 19% among those. Ten of them were among the 32 in oxides, and two among the five in Ge.", "definitions": "Strain and stress are positive in tension. The conventional cell's a lies along x and its b in the plane of x and y, and tensors are listed as xx, yy, zz, yz, xz and xy. The elastic dipole is minus the formation energy's slope in the strain, with the atoms' chemical potentials fixed. The relaxation volume is that energy's slope in the pressure, where 1 Å³ is 6.24 meV/GPa. It's the crystal's change of volume at a fixed number of sites. An atom's listed neighbours are only its nearest, and may leave out bonds that are over about a tenth longer. The barrier is the saddle's energy over the lowest form's, which needn't lie beside it, and leaves out the defect's formation. The migration dipole is the saddle's less the mean over the lowest form's orientations, and a positive migration volume means that pressure raises the barrier. Under biaxial strain the crystal is a film on the named plane with a free face, and under uniaxial stress a bar along the named direction with free sides, both by linear elasticity. Slopes are for the printed orientation under each equivalent plane or direction. The series takes at each sign the one that lowers the energy most, as if the defect could turn, and does so for the form and the saddle separately, so it gives the easiest copy of this hop, which needn't be enough for long-range travel. The barrier's slopes hold only while a strain splits the lowest form's orientations by less than kT.", "notes": ["By the search, a change of spin on the way could lower the barrier.", "This charge needn't be the stable one at a given Fermi level."], "host_crystal": {"space_group": "Fd-3m", "a_b_c_Å": {"r²SCAN": [5.444, 5.444, 5.444], "HSE06": [5.439, 5.439, 5.439], "PBEsol": [5.432, 5.432, 5.432]}, "volume_per_atom_Å3": {"r²SCAN": 20.17, "HSE06": 20.11, "PBEsol": 20.04}, "bulk_modulus_GPa": {"r²SCAN": 97, "HSE06": 98, "PBEsol": 94}, "elastic_constants_in_r²SCAN_GPa": {"C11": 168, "C12": 61, "C44": 81}, "band_gap_eV": {"r²SCAN": 0.77, "HSE06": 1.14, "PBEsol": 0.47}, "gap_under_pressure_meV_per_GPa": {"r²SCAN": -17.7, "HSE06": -17.8, "PBEsol": -18.8}}, "lowest_form": {"charge": 0, "net_spin_μB": 2, "structure_in_r²SCAN": {"point_group_within_0.04_Å": "3m", "in_words": "One Hf lies between the sites, with 4 Si at 2.48 to 2.52 Å and 6 Si at 2.77 to 2.82 Å. The largest moments, in μB, are 0.50 on Hf, 0.11 on Si, 0.11 on Si and 0.11 on Si.", "nearest_atoms_Å": ["Hf 0.00 0.00 0.00", "Si -1.43 -1.43 1.43", "Si 1.44 1.44 1.48", "Si 1.44 -1.48 -1.44", "Si -1.48 1.44 -1.44", "Si 0.01 0.01 -2.77", "Si 2.77 0.01 -0.01", "Si 0.01 2.77 -0.01", "Si 0.02 -2.82 -0.02", "Si -2.82 0.02 -0.02", "Si 0.02 0.02 2.82"]}, "Bader_charges_and_volumes_in_r²SCAN": "Hf +1.20 e and 14.7 Å³", "elastic_dipole_eV": {"r²SCAN": [6.7, 6.7, 6.7, 0.1, 0.1, -0.1], "HSE06": [6.9, 6.9, 6.9, 0.1, 0.1, -0.1], "PBEsol": [5.5, 5.5, 5.5, -0.1, -0.1, 0.1]}, "relaxation_volume_Å3": {"r²SCAN": 11.1, "HSE06": 11.3, "PBEsol": 9.4}}, "saddle": {"charge": 0, "net_spin_μB": 2, "structure_in_r²SCAN": {"point_group_within_0.04_Å": "2/m", "in_words": "One Hf lies between the sites, with 6 Si at 2.52 to 2.60 Å. The host's other largest moves are Si by 0.35 Å, Si by 0.35 Å, Si by 0.35 Å and Si by 0.35 Å. The largest moments, in μB, are 0.63 on Hf.", "nearest_atoms_Å": ["Hf 0.00 0.00 0.00", "Si -0.93 -2.27 0.60", "Si 0.93 2.27 -0.60", "Si -0.93 0.60 -2.27", "Si 0.93 -0.60 2.27", "Si 2.33 0.82 0.82", "Si -2.33 -0.82 -0.82"]}, "elastic_dipole_eV": {"r²SCAN": [14.3, 12.7, 12.7, -0.1, 7.0, 7.0], "HSE06": [15.4, 12.8, 12.8, 0.3, 6.9, 6.9], "PBEsol": [12.3, 10.2, 10.2, -1.4, 6.4, 6.4]}, "relaxation_volume_Å3": {"r²SCAN": 22.0, "HSE06": 22.3, "PBEsol": 18.7}}, "hop": {"largest_moves_between_its_ends": "Hf by (-1.4, 1.4, 1.4) Å", "barrier_eV": {"r²SCAN": 2.26, "HSE06": 2.29, "PBEsol": 2.32}, "migration_dipole_eV": {"r²SCAN": [7.6, 6.0, 6.0, -0.1, 7.0, 7.0], "HSE06": [8.5, 5.9, 5.9, 0.3, 6.9, 6.9], "PBEsol": [6.8, 4.8, 4.8, -1.4, 6.4, 6.4]}, "migration_volume_Å3": {"r²SCAN": 10.9, "HSE06": 11.0, "PBEsol": 9.3}, "slopes_of_the_barrier": {"meV_per_%_of_biaxial_strain": {"(0 0 1), (0 1 0)": {"r²SCAN": -92, "HSE06": -100, "PBEsol": -78}, "(1 0 0)": {"r²SCAN": -65, "HSE06": -55, "PBEsol": -41}}, "meV_per_%_of_strain_under_uniaxial_stress": {"[1 1 0], [1 0 1]": {"r²SCAN": -117, "HSE06": -120, "PBEsol": -104}, "[1 -1 0], [1 0 -1]": {"r²SCAN": 31, "HSE06": 27, "PBEsol": 32}, "[0 1 1]": {"r²SCAN": -29, "HSE06": -29, "PBEsol": -4}, "[0 1 -1]": {"r²SCAN": -32, "HSE06": -22, "PBEsol": -34}}}, "classical_rates_with_an_assumed_prefactor_of_1e13_per_s": {"at_400_°C": {"log10_of_hops_per_s": {"r²SCAN": -3.9, "HSE06": -4.2, "PBEsol": -4.4}, "factor_at_1_GPa_of_pressure": {"r²SCAN": 0.31, "HSE06": 0.31, "PBEsol": 0.37}, "range_of_the_methods_in_decades": 0.5}, "at_1000_°C": {"log10_of_hops_per_s": {"r²SCAN": 4.1, "HSE06": 3.9, "PBEsol": 3.8}, "factor_at_1_GPa_of_pressure": {"r²SCAN": 0.54, "HSE06": 0.53, "PBEsol": 0.59}, "range_of_the_methods_in_decades": 0.2}}}, "agreement_of_the_methods": "Each of the defect's volumes and slopes has 3 methods. Of the 9 that aren't close to zero, they agree on every sign, and their range is a median 17% of the largest size.", "series_in_r²SCAN": {"hydrostatic_pressure": {"volume_change_%": [-1.5, 0.0, 1.5], "pressure_GPa": [1.5, 0.0, -1.4], "lowest_form": {"change_in_formation_energy_meV": [103, 0, -98], "mean_distance_from_Hf_to_its_4_nearest_Si_Å": [2.499, 2.507, 2.515]}, "saddle": {"change_in_formation_energy_meV": [200, 0, -197], "mean_distance_from_Hf_to_its_6_nearest_Si_Å": [2.539, 2.548, 2.558]}, "barrier_eV": [2.354, 2.257, 2.157]}, "biaxial_strain_on_(0 0 1)_unless_another_is_named": {"strain_%": [-2.0, -1.0, 0.0, 1.0, 2.0], "stress_GPa": [-3.91, -1.9, 0.0, 1.78, 3.46], "volume_change_per_unit_strain": 1.27, "lowest_form": {"change_in_formation_energy_meV": [127, 67, 0, -108, -245], "mean_distance_from_Hf_to_its_4_nearest_Si_Å": [2.495, 2.501, 2.507, 2.513, 2.521]}, "saddle": {"plane": ["(1 0 0)", "(1 0 0)", null, "(0 0 1)", "(0 0 1)"], "change_in_formation_energy_meV": [193, 122, 0, -205, -452], "mean_distance_from_Hf_to_its_6_nearest_Si_Å": [2.537, 2.543, 2.548, 2.556, 2.562]}, "barrier_eV": [2.322, 2.312, 2.257, 2.16, 2.049]}, "uniaxial_stress_along_[1 1 0]_unless_another_is_named": {"strain_%": [-1.0, 0.0, 1.0], "stress_GPa": [-1.76, 0.0, 1.69], "volume_change_per_unit_strain": 0.59, "lowest_form": {"direction": ["[1 1 0]", null, "[1 -1 0]"], "change_in_formation_energy_meV": [28, 0, -54], "mean_distance_from_Hf_to_its_4_nearest_Si_Å": [2.505, 2.507, 2.511]}, "saddle": {"direction": ["[1 -1 0]", null, "[1 1 0]"], "change_in_formation_energy_meV": [-8, 0, -163], "mean_distance_from_Hf_to_its_6_nearest_Si_Å": [2.549, 2.548, 2.557]}, "barrier_eV": [2.22, 2.257, 2.147]}}, "run_times": ["r²SCAN relaxation and search for lower states of the perfect supercell, in the DFT code (256 atoms): 158 s on 16 vCPUs (AMD EPYC).", "r²SCAN relaxation and search for lower states, in the DFT code (257 atoms): 445 s on 16 vCPUs (AMD EPYC).", "r²SCAN relaxations and searches for lower states under strain of the perfect supercell, in the DFT code, 5 runs (256 atoms): 170 to 336 s each on 16 vCPUs (AMD EPYC).", "r²SCAN relaxations and searches for lower states under strain, in the DFT code (257 atoms): 2,898 s on 16 vCPUs (AMD EPYC).", "r²SCAN saddle search and search for lower states, in the DFT code (257 atoms): 2,836 s on 16 vCPUs (AMD EPYC).", "r²SCAN saddle searches and searches for lower states under strain, in the DFT code (257 atoms): 3,467 s on 16 vCPUs (AMD EPYC).", "HSE06 relaxation and search for lower states of the perfect supercell, in the DFT code (256 atoms): 30 s on one H200.", "HSE06 relaxation and search for lower states, in the DFT code (257 atoms): 44 s on one H200.", "HSE06 saddle search and search for lower states, in the DFT code (257 atoms): 57 s on one H200.", "PBEsol relaxation and search for lower states of the perfect supercell, in the DFT code (256 atoms): 60 s on 16 vCPUs (AMD EPYC).", "PBEsol relaxation and search for lower states, in the DFT code (257 atoms): 283 s on 16 vCPUs (AMD EPYC).", "PBEsol saddle search and search for lower states, in the DFT code (257 atoms): 360 s on 16 vCPUs (AMD EPYC)."]}